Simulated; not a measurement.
{"formula": "MoOI2", "space_group": "C2/m", "property": "relaxed structure and formation energy", "method": {"name": "r²SCAN+U+rVV10 (U = 2.7 eV on Mo)", "program": "our DFT code", "known_error": "On oxides and halides with a U in our tests, it missed measured formation enthalpies by 0.03 eV per atom and volumes by 2% on average. Its competing phases and elements may have used any of our builds. Put on one zero, their energies agreed within 0.13 meV per atom in nine of ten, but about one magnetic run in fifty ended in another state."}, "notes": ["A learned potential took the relaxation's first steps, and DFT finished it. No distortion of lower symmetry was looked for, except any that an order of spins or orbitals brings, so the crystal may be unstable against one.", "The values with spin–orbit coupling rest on a further run, with no atom moved and the spins started along c. All the others leave it out.", "The hull is built from a list of measured and predicted phases of these elements, in the same method. Most of those were relaxed by a learned potential and then loosely by DFT, which in a few left the potential's cell as it was.", "The energies of the metals with a U, and of O₂, F₂ and Cl₂, each have a shift that is fitted to measured formation enthalpies.", "The states at the Fermi level are averaged over about 0.1 eV.", "A label such as I1 counts that element's sites, in the structure's order.", "The formation energy is relative to Mo's fitted energy, O₂'s fitted energy and solid I₂.", "Our list of phases has no other structure of this formula, so none was compared.", "In r²SCAN+U, our DFT code puts Mo₂O₃, of which our lists have no measured sample, 0.2 eV per Mo below a mixture of Mo and MoO₂, with the metal at its fitted energy. VASP, whose U acts on other orbitals, puts it 0.1 eV above. So the energy of a reaction in which trivalent Mo changes its valence is unsure by a few tenths of an eV per Mo, which can bear on the energy above the hull.", "r²SCAN+U+rVV10 can choose the wrong magnetic order, or give one to a crystal that really has none."], "caution": "Some of these results are doubtful; see the notes after them.", "structure": {"cell": {"a": 14.573, "b": 3.841, "c": 8.025, "beta": 106}, "sites": [["Mo", "4i", 0.0003, 0, 0.2538], ["O", "4i", 0.4996, 0, 0.7459], ["I", "4i", 0.1405, 0, 0.0696], ["I", "4i", 0.1443, 0, 0.5729]], "relaxed_in": "r²SCAN+U+rVV10 (U = 2.7 eV on Mo)", "before_relaxation": {"source": "a calculated one from the Open Quantum Materials Database", "space_group": "C2/m", "cell": {"a": 15.366, "b": 3.847, "c": 7.373, "beta": 105.21}, "sites": [["Mo", "4i", 0.0004, 0, 0.2977], ["O", "4i", 0.4996, 0, 0.7049], ["I", "4i", 0.123, 0, 0.0666], ["I", "4i", 0.1535, 0, 0.5855]]}}, "values": {"formation_energy_eV_per_atom": -0.859, "energy_above_hull_meV_per_atom": 163, "band_gap_eV": 0.0, "states_at_fermi_level_per_eV_per_atom": 0.12, "unenhanced_sommerfeld_coefficient_mJ_per_K2_per_mol_of_atoms": 0.29, "density_g_per_cm3": 5.63, "volume_Å3_per_atom": 26.99, "magnetic_order": "antiferromagnetic", "kind_of_order_is_decided_in_this_method": true, "net_moment_μB_per_formula_unit": 0.0, "formation_energy_with_spin_orbit_eV_per_atom": -0.85, "band_gap_with_spin_orbit_eV": 0.0, "states_at_fermi_level_with_spin_orbit_per_eV_per_atom": 0.13, "dimensions_of_bonding": 2, "is_polar": false, "nearest_neighbours_Å": {"Mo–O": 1.92, "Mo–I": 2.83}, "neighbours": {"Mo": "2 O at 1.92 Å (180° apart) and 4 I at 2.83 Å [MoO₂I₄ octahedron]", "O": "2 Mo at 1.92 Å (180° apart)", "I1": "2 Mo at 2.83 Å (92° apart)", "I2": "2 Mo at 2.83 Å (89° apart)"}, "shortest_distances_of_other_pairs_Å": {"Mo–Mo": 3.84}, "lowest_mixture_of_other_formulas": [{"formula": "MoI3", "space_group": "C2/m", "share_of_atoms": 0.5, "formation_energy_eV_per_atom": -0.493, "structure_is_by_analogy": true}, {"formula": "MoO2", "space_group": "P4_2/mnm", "share_of_atoms": 0.375, "formation_energy_eV_per_atom": -2.067, "structure_is_from": "the Materials Project"}, {"formula": "I2", "share_of_atoms": 0.125}], "energy_above_that_mixture_meV_per_atom": 163}, "notes_on_the_results": {"notes": ["Through its 2 O and 4 I, Mo shares edges with 2 Mo, and corners with 2 Mo (Mo–O–Mo 180°).", "The strongest bonds, judged by their lengths, form layers, and the shortest contact between those is I–I at 4.07 Å.", "Occupations of the d shells' natural orbitals, out of 1 for each spin, with U = 2.7 eV on Mo: Mo, majority 0.99, 0.76, 0.73, 0.48, 0.39 and minority 0.37, 0.34, 0.18 × 2, 0.08.", "The electrons with a U may settle in several states, and this is the lowest that a search found in this cell.", "Its electrons could fill whole bands, but these overlap the next by at least 1.91 eV.", "A U works against bonds between atoms of Mo or W, and favours moments in their place. In our tests the U stretched the Mo–Mo pairs of four halides 0.6 to 0.7 Å beyond their measured lengths, which r²SCAN alone missed by 0.2 to 0.3. It stretched two other crystals' by 0.2, and left several as they were. In this crystal, atoms of Mo or W have moments, and their polyhedra share edges or faces. Not all such neighbours really bond. But if these do, their moments, their couplings and the gap may be false, and a form with shorter bonds may be more stable. An oxide may also seem much more stable than it is: of 36 with such moments, the U lowered the energy above the hull in 28, and by over 100 meV per atom in 11.", "The crystal comes out as a metal with its U, which suits insulators: a U favours moments, and an order of charges or orbitals that would open a gap can be missed."]}, "run_times": {"relaxation_and_ground_state": ["The learned potential PET-MAD, first guess at the structure, which DFT may not use (8 atoms): 14 s on 4 vCPUs (AMD EPYC).", "Our DFT code, r²SCAN+U+rVV10 single point, 15 runs: from 14 s (8 atoms, 96 k-points, light settings) to 1.7 min (8 atoms, 96 k-points, spin-polarised, light settings) on 4 vCPUs (Intel Xeon), summing to 9.8 min.", "Our DFT code, r²SCAN+U+rVV10 single point, 21 runs (spin-polarised, light settings): from 8 s (16 atoms, 48 k-points) to 59 s (16 atoms, 60 k-points) on 16 vCPUs, summing to 6.5 min.", "Our DFT code, r²SCAN+U+rVV10 search for the lowest filling of the orbitals, 2 runs (spin-polarised, light settings): 56 s (16 atoms, 12 k-points) and 7.7 min (8 atoms, 15 k-points) on 4 vCPUs (Intel Xeon).", "Our DFT code, r²SCAN+U+rVV10 relaxation, 12 runs (spin-polarised): from 27 s (8 atoms, 200 k-points, 2 steps) to 2.0 min (8 atoms, 480 k-points, 4 steps) on 16 vCPUs, summing to 13 min.", "Our DFT code, r²SCAN+U+rVV10 single point with band energies (16 atoms, 300 k-points, bands at 168 k-points, spin-polarised): 91 s on 16 vCPUs (Intel Xeon).", "Our DFT code, r²SCAN+U+rVV10 single point with density of states (16 atoms, 48 k-points, 384-point k-mesh for the density of states, spin-polarised): 50 s on 16 vCPUs (Intel Xeon).", "Our DFT code, r²SCAN+U+rVV10+SOC single point with density of states (16 atoms, 48 k-points, 384-point k-mesh for the density of states): 3.1 min on 16 vCPUs (Intel Xeon).", "Together these used 7.9 vCPU-hours."]}}